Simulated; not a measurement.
{"formula": "AgBiSe2", "space_group": "R-3m", "property": "Seebeck coefficient against doping and temperature", "of": {"carriers": "holes"}, "method": {"name": "Boltzmann equation at a constant relaxation time, on HSE06's bands with spin–orbit coupling, as our own script fitted them to its levels and r²SCAN's", "program": "The DFT code and BoltzTraP2 26.3.1", "known_error": "In our tests on 16 doped crystals with gaps under 1 eV in r²SCAN, it missed 66 measured coefficients by 20 μV/K in the median, and nine in ten by under 70."}, "notes": ["BoltzTraP2 interpolated the bands from 640 k-points that symmetry leaves distinct, and misses further points near the edges by about 1 meV.", "Each mass is that of one parabolic band with as many holes and the same conductivity or Seebeck coefficient. Those are of the holes alone, and count the undoped crystal's own among them.", "The values without an axis are for grains of all orientations side by side.", "While one sign of carrier conducts, the coefficient depends on how the relaxation time changes with energy, and not on its length. The second set of values has scattering in proportion to the density of states, which in doped crystals missed measurements by more, nearly always falling short, and sometimes had the wrong sign.", "The highest power factor is sought among the dopings of 10¹⁷ to 10²¹ per cm³ that give the coefficient the carriers' own sign, and leave the Fermi level within 0.5 eV of the gap.", "Doping only moves the Fermi level in the static crystal's bands, which is crude at 10²¹ per cm³. Phonon drag and polarons are left out, and whether the crystal can be so doped or so heated isn't calculated.", "The remaining notes are on the crystal's structure and ground state.", "A measured crystal that otherwise matches it is reported with a distortion to a lower symmetry, which the calculated one lacks.", "r²SCAN puts Cu's and Ag's filled d levels too high, so such a compound's gap is typically 0.6 to 1.1 eV too narrow, and can close.", "With spin–orbit coupling a gap in r²SCAN is usually too narrow, so it needn't be nearer the real one than the gap without."], "caution": "Some of these results are doubtful; see the notes after them.", "structure": {"cell": {"a": 4.171, "c": 19.801}, "sites": [["Ag", "3a", 0, 0, 0], ["Bi", "3b", 0, 0, 0.5], ["Se", "6c", 0, 0, 0.2538]], "relaxed_in": "r²SCAN", "starting_structure": "a measured one from the Crystallography Open Database"}, "values": {"net_doping_per_cm3": [1e+18, 1e+19, 1e+20, 1e+21], "seebeck_coefficient_microvolt_per_K": {"300 K": [554, 359, 187, 67], "600 K": [300, 459, 281, 114], "900 K": [145, 285, 324, 146]}, "seebeck_coefficient_with_scattering_by_density_of_states_microvolt_per_K": {"300 K": [460, 267, 107, 37], "600 K": [-216, 280, 202, 81], "900 K": [-166, -100, 223, 115]}, "seebeck_coefficient_by_axis_microvolt_per_K": {"a": {"300 K": [552, 357, 185, 69], "600 K": [226, 454, 282, 116], "900 K": [80, 235, 323, 147]}, "c": {"300 K": [558, 364, 191, 63], "600 K": [533, 469, 280, 110], "900 K": [401, 432, 326, 143]}}, "conductivity_over_relaxation_time_1e18_per_ohm_m_s": {"300 K": [0.11, 1.1, 11, 96], "600 K": [0.25, 1.0, 10, 92], "900 K": [1.6, 1.9, 9.5, 87]}, "conductivity_over_relaxation_time_by_axis_1e18_per_ohm_m_s": {"a": {"300 K": [0.12, 1.2, 11, 100], "600 K": [0.29, 1.1, 10, 96], "900 K": [1.9, 2.1, 9.9, 91]}, "c": {"300 K": [0.1, 1.0, 9.9, 88], "600 K": [0.18, 0.95, 9.3, 83], "900 K": [0.96, 1.4, 8.6, 78]}}, "undoped_seebeck_coefficient_microvolt_per_K": {"300 K": 110, "600 K": 119, "900 K": 125}, "undoped_seebeck_coefficient_with_scattering_by_density_of_states_microvolt_per_K": {"300 K": -545, "600 K": -275, "900 K": -170}, "undoped_seebeck_coefficient_by_axis_microvolt_per_K": {"a": {"300 K": -5, "600 K": 34, "900 K": 60}, "c": {"300 K": 574, "600 K": 475, "900 K": 393}}, "undoped_conductivity_over_relaxation_time_1e18_per_ohm_m_s": {"300 K": 0.0017, "600 K": 0.23, "900 K": 1.6}, "undoped_conductivity_over_relaxation_time_by_axis_1e18_per_ohm_m_s": {"a": {"300 K": 0.002, "600 K": 0.28, "900 K": 1.9}, "c": {"300 K": 0.00099, "600 K": 0.13, "900 K": 0.92}}, "undoped_carriers_of_each_sign_per_cm3": {"300 K": 7500000000000000.0, "600 K": 1.2e+18, "900 K": 9.1e+18}, "fermi_level_below_the_valence_band_top_eV": {"300 K": [-0.09, -0.03, 0.04, 0.18], "600 K": [-0.23, -0.14, -0.01, 0.17], "900 K": [-0.27, -0.23, -0.08, 0.15]}, "conductivity_mass_in_electron_masses": {"300 K": [0.25, 0.25, 0.26, 0.29], "600 K": [0.28, 0.28, 0.28, 0.31], "900 K": [0.3, 0.3, 0.3, 0.32]}, "seebeck_mass_in_electron_masses": {"300 K": [1.6, 1.6, 1.8, 2.3], "600 K": [2.0, 2.0, 2.0, 2.1], "900 K": [2.0, 2.0, 2.0, 2.0]}, "highest_power_factor_over_relaxation_time_1e10_W_per_m_K2_s": {"300 K": 47, "600 K": 120, "900 K": 190}, "doping_at_that_power_factor_per_cm3": {"300 K": 4e+20, "600 K": 6e+20, "900 K": 8e+20}, "seebeck_coefficient_at_that_power_factor_microvolt_per_K": {"300 K": 104, "600 K": 145, "900 K": 164}, "gap_of_these_bands_eV": 0.38}, "ground_state": {"method": "r²SCAN", "program": "dft", "energy_above_hull_meV_per_atom": 0, "magnetic_order": "none"}, "notes_on_the_results": {"notes": ["The bands are r²SCAN's, corrected by a fit to HSE06's own levels at 56 k-points. Near the edges the fit misses a point that is left out of it by about 2 meV, on average.", "The bands have a gap of 0.38 eV, against a gap of 0.23 eV in r²SCAN with spin–orbit coupling.", "Within 0.3 eV of their top, the valence bands have maxima at a point near k = (0.21, 0.21, 0) (6 valleys) and at a point near k = (0.14, 0, 1.11) (6 valleys, 0.13 eV lower). Here k is in the reciprocal axes of the conventional cell. Valleys with a barrier of under 15 meV between them count as one.", "The undoped crystal's own electrons and holes change the coefficient by 10 μV/K or more up to 10¹⁹ per cm³ at 600 K and up to 10¹⁹ at 900 K, and the second set's often at heavier doping and lower temperature too. Those values hang on the gap, and on giving electrons and holes the same relaxation time.", "The undoped values hang on the gap, and the coefficient above all on the assumption that electrons and holes have the same relaxation time. At 300, 600 and 900 K the two sets disagree even in its sign, so the bands alone don't settle it. At 300 K they hold only for a perfect crystal, since a real one's defects can outnumber so few carriers.", "The remaining notes are on the crystal's structure and ground state.", "The crystal's relaxation began in space group P-3m1 with 12 atoms in the primitive cell, and ended within 0.03 Å of the higher symmetry of space group R-3m.", "Learned potentials relaxed some other structures of this formula and put them higher, and DFT didn't calculate them, so one may still be lower."]}, "run_times": {"this_property": ["r²SCAN+SOC single point with band energies, 5 runs (4 atoms, 196 k-points): from 9 s (bands at 4 k-points) to 20 s (bands at 48 k-points) on 4 vCPUs (AMD EPYC), summing to 66 s.", "r²SCAN+SOC single point with band energies, 4 runs (4 atoms, 196 k-points): from 13 s to 28 s (both of those: bands at 132 k-points) on 16 vCPUs (AMD EPYC), summing to 72 s.", "Gaussian-process model of a hybrid's correction to the bands, 3 runs: 2 s each on 4 vCPUs (AMD EPYC), summing to 6 s.", "HSE06+SOC single point with band energies, 2 runs (4 atoms, 49 k-points, light settings): 49 s (bands at 20 k-points) and 55 s (bands at 28 k-points) on 16 vCPUs (AMD EPYC).", "BoltzTraP2, band interpolation and Boltzmann transport (4 atoms, 3 bands, 640 irreducible k-points): 24 s on 4 vCPUs (AMD EPYC).", "BoltzTraP2, band interpolation and search for valleys (4 atoms, 3 bands, 640 irreducible k-points): 22 s on 4 vCPUs (AMD EPYC).", "Together these used 55 vCPU-minutes."]}}